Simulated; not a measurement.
{"formula": "Cs3Ca2PaO6", "space_group": "C2/m", "property": "band gap", "method": {"name": "HSE06, without phonons or spin–orbit coupling, but for the values that name the coupling", "program": "dft", "known_error": "In our three tests on gaps that end in an empty f level, HSE06 without spin–orbit coupling lay 0 to 1.1 eV above the measured optical gap."}, "notes": ["The change that spin–orbit coupling makes to the gap is from HSE06 made self-consistent with it.", "Coordinates of k are in the reciprocal axes of the conventional cell.", "The remaining notes are on the crystal's structure and ground state.", "Few compounds of Pa have been made, so a missing competing phase is likelier than usual."], "structure": {"cell": {"a": 6.203, "b": 10.747, "c": 7.138, "beta": 106.73}, "sites": [["Cs", "2a", 0, 0, 0], ["Cs", "4g", 0, 0.3297, 0], ["Ca", "4h", 0, 0.1666, 0.5], ["Pa", "2d", 0, 0.5, 0.5], ["O", "4i", 0.2512, 0, 0.6694], ["O", "8j", 0.2085, 0.3475, 0.6665]], "relaxed_in": "r²SCAN", "starting_structure": "a calculated one from the Alexandria database"}, "values": {"band_gap_eV": 4.22, "gap_type": "indirect, but nearly direct", "valence_top_at": "zone-boundary point k = (0, 1, 0)", "conduction_bottom_at": "zone-boundary point k = (0.5, 0.5, −0.5)", "least_direct_gap_eV": 4.23, "least_direct_gap_at": "zone-boundary point k = (0, 1, 0)", "band_gap_with_spin_orbit_eV": 3.94, "least_direct_gap_with_spin_orbit_eV": 3.95}, "ground_state": {"method": "r²SCAN", "program": "dft", "energy_above_hull_meV_per_atom": 0, "band_gap_eV": 3.25, "band_gap_with_spin_orbit_eV": 2.99, "magnetic_order": "none"}, "run_times": {"this_property": ["HSE06 single point with band energies, 2 runs (12 atoms, 3×3×3 k-mesh): 43 s (bands at 2 k-points) and 95 s (bands at 5 k-points) on 16 vCPUs (Intel Xeon).", "HSE06+SOC single point with band energies (12 atoms, 3×3×3 k-mesh, bands at 2 k-points): 3.9 min on 16 vCPUs (Intel Xeon).", "Together these used 98 vCPU-minutes."]}}